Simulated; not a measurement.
{"formula": "Tl3Bi3NpSe8", "space_group": "R-3m", "property": "altermagnetism and spin splitting", "method": {"name": "r²SCAN+rVV10", "program": "dft", "known_error": "Its classing of a given order agreed with a second analysis for all 137 antiferromagnets in our tests, so it is as sure as the calculated order and structure."}, "notes": ["The values leave out spin–orbit coupling.", "The remaining notes are on the crystal's structure and ground state.", "A partly filled 5f shell has several states in r²SCAN, and a calculation can end in one that is up to 0.1 eV per atom above the lowest, with another gap and another ranking of the magnetic orders.", "The moments on neptunium are the spins alone, without the orbital moment, which opposes the spin and is usually as large or larger. The real moments on neptunium, and their order, may be quite different, or they may vanish.", "r²SCAN puts the filled 5f levels of neptunium too high and the empty ones too low, so the real gap may be much wider than r²SCAN's. The ground state leaves out spin–orbit coupling, which may narrow or close its gap.", "r²SCAN+rVV10 can choose the wrong magnetic order, or give one to a crystal that really has none."], "structure": {"cell": {"a": 8.408, "c": 22.826}, "sites": [["Tl", "9d", 0.5, 0, 0.5], ["Bi", "9e", 0.5, 0, 0], ["Np", "3a", 0, 0, 0], ["Se", "6c", 0, 0, 0.2604], ["Se", "18h", 0.1613, 0.8387, 0.0705]], "relaxed_in": "r²SCAN+rVV10", "starting_structure": "a calculated one from the Alexandria database"}, "values": {"is_altermagnet": false, "largest_spin_moment_within_a_sphere_μB": 3.08}, "ground_state": {"method": "r²SCAN+rVV10", "program": "dft", "energy_above_hull_meV_per_atom": null, "magnetic_order": "antiferromagnetic"}, "notes_on_the_results": {"notes": ["In the calculated order, spins are opposed in 2/3 of the Np–Np pairs at 8.41 Å and in 2/3 at 9.03 Å. The real crystal's pattern can be another.", "It isn't an altermagnet, since a translation takes one spin's atoms to the other's, which makes the two spins' bands the same at every k-point. None of the orders that were searched is one.", "The remaining notes are on the crystal's structure and ground state.", "The spins lie 8.4 Å or more apart and hardly couple, so they would be paramagnetic at all but the lowest temperatures.", "The f electrons can settle in several states here, and a plain start needn't reach the lowest. So after a first relaxation and search of the magnetic orders, the DFT code searched for it, on coarse settings and with no symmetry imposed. The r²SCAN+rVV10 structure and order were then found again, starting from that search's orbitals. A lower state may still exist, as in a larger cell. Each search of the orbitals was also tried with a negligible U, of 10⁻⁶ eV, which can change where it ends. The crystal isn't compared with competing phases, since their orbitals weren't searched in that way. The ground state wasn't run with spin–orbit coupling."]}}